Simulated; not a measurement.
{"material": "Hf0.5Zr0.5O2 with Ba on 6.25% of the cation sites and Nb on 12.5% of the cation sites, stress-free", "series": ["Hf0.5Zr0.5O2 with 2 X on cation sites and 4 Nb on cation sites, in a cell of 32 formula units, stress-free: the element X changes", "Hf0.5Zr0.5O2 with n Ba on cation sites and 2n Nb on cation sites, in a cell of 32 formula units, stress-free: the number n changes", "Fluorite oxides with 2 Ba on cation sites and 4 Nb on cation sites, in a cell of 32 formula units, stress-free: the host changes"], "method": "Plane-wave PAW DFT in our DFT code, with static nuclei, in a neutral periodic cell of 32 formula units, Hf13Zr13Nb4Ba2O64. Structures were searched with the learned potential PET-MAD, which also proposed the steps, and relaxed on r²SCAN+rVV10's forces at the k-point (¼, ¼, ¼). Values in r²SCAN, PBEsol and LDA are each relaxed again in that functional, on its own lattice, and HSE06's are single points on the r²SCAN+rVV10 structures. Energies, gaps and charges are taken on four k-points that include Γ, after a search for lower electronic states, which also tries spin in the main method, and in the others if the gap is narrow. A gap is between the last filled and the first empty level there, a defect's included. The smooth cutoff is centred at 570 eV, or 510 eV in HSE06. The cell's edges are free and its angles held. The polar phase's long axis is a, its polar and spacer layers alternate along b, and its polar axis is c. Space groups are those of the pure oxides. The starting state was tested for a plateau by relaxing its atoms further, towards 0.001 eV/Å, and then its cell if they moved, and any fall of over 0.5 meV per formula unit was kept. The reversed states and any minimum on a route weren't tested so. The cations are in one fixed quasi-random arrangement. Coordinations are Hoppe's effective ones, with their weighted bond lengths. The dopants' and vacancies' sites aren't searched again in the reversed state, so it can differ in energy. Uniform reversal is a climbing elastic band on which the rows of anions along c are held in step, as is the ions' net shift along a and b. The atoms are otherwise free. A barrier is its top over the starting state. That top wasn't tested for a second unstable direction, so a lower way may lie beside it. The polarisation is half the charge that a reversal moves along c, by Berry phases. Those phases, and the images' and the reversed state's energies, are at (¼, ¼, ¼). The steepest slope is the field along c at which the band's own path would run downhill throughout. Nothing is relaxed in a field, so it only estimates the intrinsic coercive field. Real films switch by nuclei and moving walls, at lower fields. The free path holds no atoms, and its barrier depends on the cell's size. It was searched with PET-MAD, on which its way between the saddles rests. The other methods have only the saddle that is highest in the main one.", "known_errors": ["The checks against measurements give mean differences, for r²SCAN+rVV10 unless another method is named. Our marks were set beforehand. A value's is in brackets, and changes between compositions or stresses have to be within 50% of their size, with 80% going the right way.", "The polarisation by the tetragonal route, against spontaneous ones inferred from Y-doped HfO2 films: 12% off on 3 values (mark 20%). This met our marks.", "That polarisation, against √3 times the remanent one of (111) HfO2 films with Ce, Y or Zr: 2.1 times as large on 5 values (mark 20%); the changes are 46% off; 2 of 2 go the right way. This missed our marks. A remanent value counts only the part of a film that is polar and switches.", "The steepest slope of a uniform reversal's energy against its polarisation, on the route where it's least, against the coercive fields along c of (111) HfO2 films with Ce, Y or Zr: 7.7 times as large on 5 values (mark 50%). This missed our marks. Films switch by nuclei and moving walls.", "Barriers have no measured values. Other dopants weren't checked, nor the effects of vacancies or strain.", "VASP's r²SCAN+rVV10 differs by 4% on 22 barriers (of 74 meV per formula unit on average).", "In undoped crystals, on 24 barriers (of 106 meV per formula unit on average), the differences from the RPA are 5% for r²SCAN+rVV10, 7% for r²SCAN, 5% for PBEsol, 9% for LDA and 12% for HSE06.", "The free path is searched twice, the second time harder, and the lower sound one is kept. ", "Our DFT code warns that the Berry phases' mesh is coarse, but 2×2×4 k-points changed 15 polarisations by 0.3% at most.", "Another quasi-random arrangement of the dopants changed 48 uniform barriers by 11% on average, and 37 meV per formula unit at most."], "doubts": ["Some of these results are doubtful; see the notes after them."], "starting_state": {"r²SCAN+rVV10": {"a_b_c_A": [5.289, 5.078, 5.087], "volume_per_cation_site_A3": 34.16, "by_element": {"Nb": {"coordination": 6.3, "bond_A": 2.04, "bader_charge_e": 2.87}, "Hf": {"coordination": 6.6, "bond_A": 2.132, "bader_charge_e": 2.72}, "Zr": {"coordination": 6.6, "bond_A": 2.145, "bader_charge_e": 2.68}, "Ba": {"coordination": 6.8, "bond_A": 2.511, "bader_charge_e": 1.53}, "O": {"coordination": 3.2, "bond_A": 2.123, "bader_charge_e": -1.32}}, "mean_anion_shifts_from_fluorite_A": {"tetragonal_along_a": 0.37, "polar_along_c": 0.301, "antipolar_along_c": 0.304}}, "gap_eV": {"r²SCAN+rVV10": 2.91, "HSE06": 3.94}}, "uniform_reversal": {"by the tetragonal structure": {"motion": "The threefold oxygens go back through their fluorite sites, and the same layers end polar.", "barrier_meV_per_formula_unit": {"r²SCAN+rVV10": 39.2, "r²SCAN": 32.7, "PBEsol": 35.1, "LDA": 38.1, "HSE06": 29.7}, "polarisation_uC_per_cm2": {"r²SCAN+rVV10": 53.3, "r²SCAN": 48.9, "PBEsol": 53.3, "LDA": 56.9}, "steepest_slope_as_a_field_there_and_back_MV_per_cm": {"r²SCAN+rVV10": [12.0, 12.4], "r²SCAN": [10.0, 11.5], "PBEsol": [10.6, 12.3], "LDA": [12.9, 13.3]}, "reversed_state's_energy_meV_per_formula_unit": {"r²SCAN+rVV10": -21.9, "r²SCAN": -24.4, "PBEsol": -20.2, "LDA": -18.3}, "r²SCAN+rVV10": {"band": "It began as a straight one by the undistorted tetragonal structure, since a band by way of the relaxed tetragonal minimum was higher.", "anions'_mean_travel_against_the_cations_A": 0.59, "effective_charge_of_an_anion_over_that_travel_e": -1.93, "images": {"charge_switched_uC_per_cm2": [0.0, 6.4, 12.6, 20.2, 29.7, 38.8, 49.9, 64.1, 73.7, 83.1, 91.7, 99.0, 106.6], "energy_meV_per_formula_unit": [0.0, 7.3, 22.9, 33.8, 39.2, 34.8, 25.7, 26.3, 29.6, 22.0, 1.1, -15.6, -21.9], "largest_force_left_eV_per_A": 0.05}}, "top": {"r²SCAN+rVV10": {"a_b_c_A": [5.288, 5.099, 5.125], "volume_per_cation_site_A3": 34.55, "by_element": {"Nb": {"coordination": 5.6, "bond_A": 2.01, "bader_charge_e": 2.86}, "Hf": {"coordination": 6.2, "bond_A": 2.118, "bader_charge_e": 2.73}, "Zr": {"coordination": 6.1, "bond_A": 2.133, "bader_charge_e": 2.69}, "Ba": {"coordination": 7.5, "bond_A": 2.526, "bader_charge_e": 1.54}, "O": {"coordination": 2.9, "bond_A": 2.112, "bader_charge_e": -1.33}}, "mean_anion_shifts_from_fluorite_A": {"tetragonal_along_a": 0.326, "polar_along_c": 0.13, "antipolar_along_c": 0.107}}, "gap_eV": {"r²SCAN+rVV10": 3.13, "HSE06": 4.19}}}, "with the layers changing roles": {"motion": "The spacer layers turn polar as the polar ones turn into spacers. Halfway is the Pbcn structure, or the tetragonal one where the antipolar shift vanishes.", "barrier_meV_per_formula_unit": {"r²SCAN+rVV10": 66.2, "PBEsol": 63.7, "HSE06": 20.1}, "HSE06_along_the_band": {"about": "The r²SCAN+rVV10 top is image 5, where the start is 0. HSE06 was run on each inner image whose r²SCAN+rVV10 energy over the start is positive and exceeds 80% of HSE06's at that top, and its highest counts as its top. Its own path wasn't relaxed.", "energy_by_image_meV_per_formula_unit": {"1": 1.1, "2": 13.6, "3": 20.1, "4": 16.7, "5": 10.9, "6": 0.3, "7": -3.8, "8": -8.0, "9": -10.8, "10": -9.2}}, "another_way": "In r²SCAN+rVV10 this band keeps an antipolar shift halfway, as the Pbcn structure does. A second band to the same state, begun by the tetragonal structure, has a barrier of 46.5 meV per formula unit. So this route's other values aren't for the lowest way to that state.", "polarisation_uC_per_cm2": {"r²SCAN+rVV10": 49.6, "r²SCAN": 46.6, "PBEsol": 49.7, "LDA": 52.8}, "steepest_slope_as_a_field_there_and_back_MV_per_cm": {"r²SCAN+rVV10": [11.3, 11.4], "r²SCAN": [7.9, 6.8], "PBEsol": [11.2, 10.1]}, "reversed_state's_energy_meV_per_formula_unit": {"r²SCAN+rVV10": -4.9, "r²SCAN": -10.5, "PBEsol": -5.6, "LDA": 0.5}, "no_field": "In LDA the band takes another way, or is too irregular for one.", "antipolar_shift_near_halfway_A": {"r²SCAN+rVV10": 0.36, "r²SCAN": 0.37, "PBEsol": 0.35, "LDA": 0.01}, "r²SCAN+rVV10": {"anions'_mean_travel_against_the_cations_A": 0.545, "effective_charge_of_an_anion_over_that_travel_e": -1.94, "images": {"charge_switched_uC_per_cm2": [0.0, 10.0, 20.8, 31.1, 39.2, 44.6, 53.4, 60.2, 65.3, 72.0, 80.5, 89.8, 99.1], "energy_meV_per_formula_unit": [0.0, 11.0, 36.0, 56.6, 65.2, 66.4, 63.6, 58.3, 46.8, 32.8, 20.8, 4.7, -4.9], "largest_force_left_eV_per_A": 0.05}}, "top": {"r²SCAN+rVV10": {"a_b_c_A": [5.631, 5.035, 5.171], "volume_per_cation_site_A3": 36.65, "by_element": {"Nb": {"coordination": 5.5, "bond_A": 1.989, "bader_charge_e": 2.89}, "Hf": {"coordination": 5.8, "bond_A": 2.089, "bader_charge_e": 2.73}, "Zr": {"coordination": 5.5, "bond_A": 2.092, "bader_charge_e": 2.68}, "Ba": {"coordination": 6.4, "bond_A": 2.514, "bader_charge_e": 1.56}, "O": {"coordination": 2.7, "bond_A": 2.076, "bader_charge_e": -1.33}}, "mean_anion_shifts_from_fluorite_A": {"tetragonal_along_a": 0.518, "polar_along_c": 0.069, "antipolar_along_c": 0.342}}, "gap_eV": {"r²SCAN+rVV10": 3.15, "HSE06": 4.18}}}, "across the cation planes": {"motion": "The threefold oxygens go on through a plane of cations, by the Pbcm structure. That moves charge the opposite way to the other two routes.", "barrier_meV_per_formula_unit": {"r²SCAN+rVV10": 81.6, "r²SCAN": 89.9, "PBEsol": 81.0, "LDA": 82.0, "HSE06": 98.7}, "polarisation_uC_per_cm2": {"r²SCAN+rVV10": 63.0, "r²SCAN": 66.2, "PBEsol": 63.4, "LDA": 61.9}, "steepest_slope_as_a_field_there_and_back_MV_per_cm": {"r²SCAN+rVV10": [12.4, 14.0], "r²SCAN": [12.6, 15.1], "PBEsol": [13.0, 14.5], "LDA": [14.3, 15.6]}, "reversed_state's_energy_meV_per_formula_unit": {"r²SCAN+rVV10": 1.8, "r²SCAN": 2.1, "PBEsol": 2.1, "LDA": 2.2}, "r²SCAN+rVV10": {"anions'_mean_travel_against_the_cations_A": 0.653, "effective_charge_of_an_anion_over_that_travel_e": -2.06, "images": {"charge_switched_uC_per_cm2": [0.0, 8.2, 18.6, 31.1, 46.0, 60.4, 80.2, 96.1, 107.8, 118.2, 126.0], "energy_meV_per_formula_unit": [0.0, 8.9, 35.0, 63.2, 79.5, 81.7, 71.4, 62.4, 42.0, 12.9, 1.8], "largest_force_left_eV_per_A": 0.04}}, "top": {"r²SCAN+rVV10": {"a_b_c_A": [5.315, 4.953, 5.143], "volume_per_cation_site_A3": 33.85, "by_element": {"Nb": {"coordination": 5.8, "bond_A": 2.006, "bader_charge_e": 2.84}, "Hf": {"coordination": 6.3, "bond_A": 2.122, "bader_charge_e": 2.71}, "Zr": {"coordination": 6.2, "bond_A": 2.132, "bader_charge_e": 2.67}, "Ba": {"coordination": 7.1, "bond_A": 2.581, "bader_charge_e": 1.54}, "O": {"coordination": 2.9, "bond_A": 2.101, "bader_charge_e": -1.32}}, "mean_anion_shifts_from_fluorite_A": {"tetragonal_along_a": 0.369, "polar_along_c": 0.624, "antipolar_along_c": 0.619}}, "gap_eV": {"r²SCAN+rVV10": 3.32, "HSE06": 4.36}}}}, "easiest_uniform_route": {"r²SCAN+rVV10": "by the tetragonal structure", "r²SCAN": "by the tetragonal structure", "PBEsol": "by the tetragonal structure", "HSE06": "with the layers changing roles", "note": "r²SCAN+rVV10 counts the second band with the layers changing roles. The other methods have only the first bands."}, "lowest_free_path_found": {"search": "PET-MAD relaxed 14 paths, towards 3 reversed states. The one that was kept, by its r²SCAN+rVV10 top, began as the route by the tetragonal structure, taken as a moving front. It has 4 high summits in PET-MAD, of which r²SCAN+rVV10 refined 2. No path began from the second, lower band with the layers changing roles, which might have led to a lower one.", "barrier_meV_per_formula_unit": {"r²SCAN+rVV10": 14.5, "r²SCAN": 6.7, "PBEsol": 10.9, "HSE06": 2.1}, "r²SCAN+rVV10": {"barrier_eV_per_cell": 0.46, "barrier_over_the_lowest_uniform_one": 0.37, "rows_of_oxygen_at_the_top": {"under a fifth of the way": 0, "on their way": 8, "over four fifths of the way": 0}}, "top": {"r²SCAN+rVV10": {"a_b_c_A": [5.272, 5.117, 5.129], "volume_per_cation_site_A3": 34.59, "by_element": {"Nb": {"coordination": 5.5, "bond_A": 1.995, "bader_charge_e": 2.85}, "Hf": {"coordination": 6.3, "bond_A": 2.123, "bader_charge_e": 2.73}, "Zr": {"coordination": 6.1, "bond_A": 2.133, "bader_charge_e": 2.69}, "Ba": {"coordination": 7.8, "bond_A": 2.551, "bader_charge_e": 1.55}, "O": {"coordination": 3.0, "bond_A": 2.112, "bader_charge_e": -1.33}}, "mean_anion_shifts_from_fluorite_A": {"tetragonal_along_a": 0.319, "polar_along_c": 0.038, "antipolar_along_c": 0.02}}, "gap_eV": {"r²SCAN+rVV10": 3.27, "HSE06": 4.34}}}, "changes": {"from": "Hf0.5Zr0.5O2, stress-free", "the barrier to uniform reversal by the tetragonal structure, in meV per formula unit": {"r²SCAN+rVV10": -23.0, "r²SCAN": -28.4, "PBEsol": -24.1, "LDA": -18.8, "HSE06": -29.7, "methods_agree_on_the_sign": "yes"}, "the barrier to uniform reversal with the layers changing roles, in meV per formula unit": {"r²SCAN+rVV10": -32.1, "PBEsol": -33.6, "methods_agree_on_the_sign": "yes among these, but there is no value in LDA"}, "the barrier to uniform reversal across the cation planes, in meV per formula unit": {"r²SCAN+rVV10": -66.6, "r²SCAN": -71.9, "PBEsol": -71.4, "LDA": -66.3, "HSE06": -82.8, "methods_agree_on_the_sign": "yes"}, "the barrier on the lowest free path found, in meV per formula unit": {"r²SCAN+rVV10": -42.3, "r²SCAN": -54.7, "PBEsol": -45.4, "methods_agree_on_the_sign": "yes among these, but there is no value in LDA", "note": "The two paths lead to different reversed states, by different routes, which the methods can rank differently."}, "the polarisation that reverses by the tetragonal structure, in μC/cm²": {"r²SCAN+rVV10": -0.5, "r²SCAN": -3.1, "PBEsol": -1.2, "LDA": 0.2, "methods_agree_on_the_sign": "too close to tell"}, "the polarisation that reverses across the cation planes, in μC/cm²": {"r²SCAN+rVV10": -4.3, "r²SCAN": -2.3, "PBEsol": -3.6, "LDA": -4.8, "methods_agree_on_the_sign": "yes"}}, "r²SCAN+rVV10_structure_at_the_top_by_the_tetragonal_structure": {"cell_A": [[10.576, 0.0, 0.0], [0.0, 10.198, 0.0], [0.0, 0.0, 10.25]], "fractional_positions": {"Nb": "0.0088 0.0034 0.0182; 0.5141 0.5151 0.5156; 0.4871 0.7432 0.7619; 0.7393 0.5094 0.2496", "Hf": "0.0052 0.0011 0.5052; 0.9833 0.2426 0.7636; 0.0045 0.4959 0.5112; 0.9870 0.7413 0.2564; 0.2455 0.2410 0.5224; 0.2428 0.7515 0.5132; 0.4840 0.2425 0.7541; 0.4937 0.4981 0.0010; 0.4952 0.7561 0.2642; 0.7409 0.0112 0.7592; 0.7534 0.2513 0.0062; 0.7596 0.2401 0.5042; 0.7559 0.7534 0.0080", "Zr": "0.9949 0.2474 0.2649; 0.0059 0.5017 0.0093; 0.9926 0.7404 0.7582; 0.2481 0.0067 0.2646; 0.2401 0.9997 0.7610; 0.2630 0.2433 0.0115; 0.2358 0.4917 0.7678; 0.2589 0.7438 0.0142; 0.5111 0.0102 0.0099; 0.5032 0.0014 0.5100; 0.7428 0.9948 0.2634; 0.7415 0.4984 0.7595; 0.7622 0.7446 0.5090", "Ba": "0.2529 0.5067 0.2706; 0.5002 0.2608 0.2720", "O": "0.1476 0.1368 0.1382; 0.1023 0.1251 0.3869; 0.1342 0.1255 0.6414; 0.0915 0.1208 0.8906; 0.0724 0.3831 0.1503; 0.1399 0.3698 0.4276; 0.0690 0.3913 0.6704; 0.1537 0.3811 0.9121; 0.1204 0.6559 0.1266; 0.0883 0.6435 0.4022; 0.1509 0.6245 0.6383; 0.0995 0.6255 0.8816; 0.0770 0.9039 0.1592; 0.1549 0.8881 0.4063; 0.0843 0.8791 0.6506; 0.1715 0.8899 0.9130; 0.3843 0.0968 0.1290; 0.3449 0.1239 0.4012; 0.3920 0.1005 0.6413; 0.3523 0.1141 0.8821; 0.3576 0.3709 0.1166; 0.4004 0.3850 0.4737; 0.3075 0.3251 0.6917; 0.4119 0.3617 0.8942; 0.4164 0.6373 0.1193; 0.3790 0.6486 0.4156; 0.4090 0.6038 0.6528; 0.3477 0.6178 0.8812; 0.3252 0.8488 0.1670; 0.4030 0.8866 0.3939; 0.3309 0.8445 0.6644; 0.4246 0.8548 0.9005; 0.6610 0.1235 0.1284; 0.6271 0.1074 0.4033; 0.6407 0.1374 0.6436; 0.6002 0.1428 0.8879; 0.6076 0.4303 0.1438; 0.6664 0.3922 0.4102; 0.5750 0.3971 0.6591; 0.6584 0.3947 0.9054; 0.6634 0.6616 0.1566; 0.6018 0.6116 0.3754; 0.6458 0.6318 0.6314; 0.5945 0.6433 0.8837; 0.5829 0.8965 0.1568; 0.6502 0.8608 0.3965; 0.5746 0.8790 0.6645; 0.6739 0.8986 0.9094; 0.9059 0.1123 0.1331; 0.8609 0.1128 0.3867; 0.8907 0.1113 0.6394; 0.8477 0.1199 0.8884; 0.8250 0.3538 0.1662; 0.9048 0.3573 0.4092; 0.8258 0.3530 0.6571; 0.9016 0.3655 0.9020; 0.8869 0.6008 0.1433; 0.8480 0.6140 0.3824; 0.8952 0.6139 0.6360; 0.8473 0.6263 0.8853; 0.8404 0.8569 0.1532; 0.9038 0.8630 0.4018; 0.8289 0.8597 0.6598; 0.9280 0.8686 0.9135"}}, "notes_on_the_results": {"doubts": ["In LDA the band with the layers changing roles settled on another way than in r²SCAN+rVV10, so its top (46.0 meV per formula unit) isn't counted as this route's barrier.", "In LDA no saddle was found near the free path's top, so it has no value there.", "On the free path HSE06 has only a point at the r²SCAN+rVV10 top, and is much lower there. Its own top may lie elsewhere on that path and be higher.", "The free path's top lies at 0.09 eV a cell in PET-MAD and 0.46 in r²SCAN+rVV10, where an atom has moved 0.16 Å from the path. So the search is a poor guide here, and it wasn't tested that this saddle still joins the two states."]}, "run_times": ["tighter r²SCAN+rVV10 relaxations of the phases in our DFT code, 13 runs (96 atoms): 58 to 343 s each on 8 vCPUs (AMD EPYC 9755).", "one route's r²SCAN+rVV10 relaxations and elastic bands in our DFT code, with starts and steps from PET-MAD, 5 runs (96 atoms): 808 to 1,770 s each on 8 vCPUs (AMD EPYC 9755).", "a search for paths with PET-MAD, and its r²SCAN+rVV10 saddles in our DFT code, 2 runs (96 atoms): 1,789 to 2,375 s each on 16 vCPUs (AMD EPYC 9755).", "r²SCAN+rVV10 single points in our DFT code, with a search for lower electronic states and Bader charges (96 atoms): 2,134 s on 8 vCPUs (AMD EPYC 9755).", "the phases, bands and saddle relaxed again in r²SCAN, in our DFT code, with steps from PET-MAD (96 atoms): 2,769 s on 8 vCPUs (AMD EPYC 9755).", "tighter r²SCAN relaxations of the phases in our DFT code (96 atoms): 392 s on 8 vCPUs (AMD EPYC 9755).", "r²SCAN single points in our DFT code, with a search for lower electronic states (96 atoms): 808 s on 8 vCPUs (AMD EPYC 9755).", "the phases, bands and saddle relaxed again in PBEsol, in our DFT code, with steps from PET-MAD (96 atoms): 2,095 s on 8 vCPUs (AMD EPYC 9755).", "tighter PBEsol relaxations of the phases in our DFT code (96 atoms): 365 s on 8 vCPUs (AMD EPYC 9755).", "PBEsol single points in our DFT code, with a search for lower electronic states (96 atoms): 273 s on 8 vCPUs (AMD EPYC 9755).", "the phases, bands and saddle relaxed again in LDA, in our DFT code, with steps from PET-MAD (96 atoms): 3,347 s on 8 vCPUs (AMD EPYC 9755).", "tighter LDA relaxations of the phases in our DFT code (96 atoms): 205 s on 8 vCPUs (AMD EPYC 9755).", "LDA single points in our DFT code, with a search for lower electronic states (96 atoms): 149 s on 8 vCPUs (AMD EPYC 9755).", "HSE06 single points in our DFT code, with a search for lower electronic states, 2 runs (96 atoms): 76 to 83 s each on one H100.", "r²SCAN+rVV10 single points in our DFT code, with a search for lower electronic states and Berry phases (96 atoms): 3,040 s on 8 vCPUs (AMD EPYC 9755).", "r²SCAN single points in our DFT code, with a search for lower electronic states and Berry phases (96 atoms): 2,595 s on 8 vCPUs (AMD EPYC 9755).", "PBEsol single points in our DFT code, with a search for lower electronic states and Berry phases (96 atoms): 659 s on 8 vCPUs (AMD EPYC 9755).", "LDA single points in our DFT code, with a search for lower electronic states and Berry phases (96 atoms): 542 s on 8 vCPUs (AMD EPYC 9755).", "r²SCAN+rVV10 single points in our DFT code, with a search for lower electronic states, 3 runs (96 atoms): 215 to 304 s each on 8 vCPUs (AMD EPYC 9755, Intel Xeon 6975P-C)."]}